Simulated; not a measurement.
{"material": "amorphous SiO₂/largely crystalline HfO₂ with an oxide layer of 50% Cs and 50% Gd", "family": "dipole layers between amorphous silica and largely crystalline hafnia", "design": {"dopant": "Gd", "codopant": "Cs", "share": 50}, "added_cations_1e14_per_cm2": {"Cs": 3.63, "Gd": 3.63}, "method": "Learned potentials made this structure. NEP89 quenched the two films, and PET-MAD relaxed them, and then, with every mass set to 25 u, melted the middle of the stack at 5000 K, held it at 3200 K for 4.5 ps, cooled it to 1400 K in 9 ps and then to 100 K, and relaxed it. r²SCAN in VASP at 420 eV (PAW, Γ point, dipole correction) then relaxed it for up to 12 steps, towards 0.12 eV/Å. Atoms tagged 0 stayed where the potentials put them, and those tagged 2 moved as one body. A threshold shift is the vacuum step of a blank, which is the same stack with a layer of HfO₂, less this stack's. The learned potential is poor for open 4f shells, so it melted Y in place of Gd, and only the DFT relaxation tells the two apart. There Gd is trivalent, with its 4f electrons held in the core, so their levels are left out of the gap. Our DFT code has no PAW file of Eu, Gd or Yb with 4f in the core, so VASP calculated these cells. The undoped ones are our DFT code's.", "check_against_measurements": "This method missed its check: for six elements, differences between mean shifts were 0.32 V off, where 0.25 was allowed and predicting no change gives 0.44. That supports a large change's direction, and not its size. The other quantities are unchecked. No measured shift was compared for Cs. Measured with Gd alone, in other stacks: about −0.35 V from a cap of unknown dose, though +0.11 V without the gate's silicon overlayer (Caraveo-Frescas et al., Applied Physics Letters, 2012).", "limits": "There is no silicon channel, gate metal or fixed charge, and the layer was put at the interface by hand. The potentials have no explicit long-range electrostatics. PET-MAD's energies favour large dipoles more than r²SCAN's do, so it probably exaggerates differences between layers. The slab's free faces can set its gap. The melt's height is fixed by an assumed volume for each oxide, which the added thickness mostly repeats.", "note": "This is one small glass. Its step scatters from glass to glass by 0.6 to 1.2 V, depending on the layer, so only the mean of many is a prediction. A state's shares are of its weight inside VASP's PAW spheres, and another division would give other shares.", "zero_of_the_shifts": "The blank only adds HfO₂ to HfO₂, which should shift nothing, yet its vacuum step lies 0.26 ± 0.05 V from that of the stack with no layer, for an unknown cause. So the zero of these shifts is unsure by about that much, and those from the blank were mostly more negative than the measured ones.", "threshold_shift_of_all_cells_V": {"mean": -1.103, "standard_error": 0.09, "cells": 126, "mean_from_the_stack_with_no_layer": -0.842}, "r2SCAN": {"vacuum_step_hafnia_less_silica_eV": -1.18, "slab_gap_eV": 4.137, "highest_filled_state_shares": {"Si": 0.02, "O": 0.95, "Hf": 0.0, "Cs": 0.02, "Gd": 0.0}, "lowest_empty_state_shares": {"Si": 0.0, "O": 0.14, "Hf": 0.85, "Cs": 0.0, "Gd": 0.0}, "threshold_shift_V": -0.436, "largest_force_left_eV_per_angstrom": 0.124, "dopants": {"Cs": {"effective_coordination_number": 5.75, "oxygen_bond_angstrom": 3.191, "share_of_its_oxygens_on_Si": 0.65, "share_of_its_oxygens_on_Hf": 0.45}, "Gd": {"effective_coordination_number": 4.85, "oxygen_bond_angstrom": 2.242, "share_of_its_oxygens_on_Si": 0.33, "share_of_its_oxygens_on_Hf": 0.6}}, "Si_O_Si_bridges": 44, "oxygens_on_one_Si": 8, "O_O_bonds": 0}, "structure_from_the_learned_potentials": {"cell_angstrom": [10.5, 10.5, 30.0], "elements": "Si O Si O O O O O O Si O O O O Si Si O Si O Si O O O O Si O Si Si O O Si O O Si Si Si O O O Si O Si O O O Si Si Si Si O O O O O O O O O O O Si Si O O Si O O Si O O O O Hf O O O O O O O O O O O Hf Hf Hf O Hf O O O O O Hf Hf O O Hf O Hf O O O Hf O O O O Hf Hf O O Hf O O O O Hf Hf O O Hf Hf O O Hf O O Hf O O O Hf Hf O O O Hf O Hf O Hf O Cs O O Gd O Gd Cs O O O O Cs Gd Cs Gd O", "tags": "1110101011001010111000011000011000001001101011011110011011100010000111001111212221121112122211122121222212112221222121112112111221111221122122221111111111111111", "positions_angstrom": [[5.306, 9.414, 11.649], [10.248, 0.808, 10.234], [2.463, 9.015, 11.517], [9.895, 1.526, 6.26], [6.14, 2.649, 12.315], [2.95, 8.216, 5.538], [3.878, 8.867, 12.317], [3.954, 6.67, 8.962], [8.429, 1.464, 11.992], [9.061, 0.184, 11.178], [7.539, 0.433, 5.491], [5.524, 9.154, 5.463], [1.529, 7.678, 11.794], [8.316, 4.594, 7.903], [9.573, 10.315, 16.358], [4.426, 3.384, 8.786], [3.58, 1.935, 12.573], [7.261, 4.351, 9.095], [1.785, 2.24, 10.668], [0.412, 2.685, 6.803], [1.203, 8.597, 7.449], [1.874, 0.763, 8.427], [1.94, 2.366, 6.386], [7.527, 5.562, 10.171], [8.419, 5.622, 11.548], [10.326, 4.081, 6.238], [7.068, 9.426, 5.933], [8.041, 10.284, 8.532], [0.317, 2.795, 8.432], [5.396, 8.526, 10.249], [1.974, 1.586, 12.178], [9.375, 7.399, 7.483], [2.1, 6.208, 7.032], [9.219, 7.242, 5.866], [4.06, 9.236, 6.192], [2.875, 1.327, 7.237], [1.104, 2.14, 13.339], [3.12, 4.274, 8.457], [8.546, 5.795, 5.541], [7.633, 2.791, 11.612], [6.369, 9.264, 12.817], [1.636, 7.568, 6.259], [7.837, 6.6, 12.635], [5.764, 4.244, 8.432], [7.476, 3.012, 10.012], [4.838, 1.974, 11.563], [8.265, 1.59, 6.368], [4.162, 8.271, 9.21], [0.63, 6.913, 10.645], [4.524, 2.972, 10.339], [7.858, 10.214, 10.119], [0.289, 7.352, 5.333], [3.415, 0.221, 6.193], [10.012, 5.961, 11.319], [2.838, 8.905, 9.931], [9.588, 9.929, 8.197], [0.618, 6.528, 16.868], [5.151, 0.458, 11.117], [9.375, 9.522, 12.19], [7.849, 1.303, 7.947], [10.303, 8.498, 8.246], [2.657, 5.803, 8.507], [1.527, 5.998, 9.658], [7.112, 9.356, 7.565], [8.732, 4.411, 6.359], [4.313, 8.902, 7.744], [8.168, 8.371, 5.331], [0.899, 1.634, 9.448], [1.868, 10.439, 11.948], [10.423, 8.07, 9.784], [4.19, 2.051, 7.883], [7.878, 3.098, 5.867], [4.252, 9.865, 19.0], [0.438, 10.008, 17.234], [0.688, 5.998, 20.855], [7.71, 8.462, 20.753], [0.742, 4.273, 24.668], [5.979, 0.715, 18.933], [4.243, 4.273, 24.668], [0.743, 9.522, 24.668], [9.495, 1.864, 22.658], [2.357, 8.738, 18.924], [4.386, 3.108, 20.153], [7.743, 9.521, 24.667], [9.454, 2.704, 17.497], [5.845, 1.93, 20.553], [5.952, 7.241, 20.5], [4.244, 9.522, 24.668], [2.556, 7.255, 20.521], [5.994, 9.839, 22.848], [5.992, 1.866, 22.659], [9.494, 9.839, 22.847], [7.45, 3.194, 20.435], [4.237, 9.181, 17.123], [0.772, 5.062, 18.746], [2.492, 8.371, 24.239], [4.24, 7.082, 24.606], [4.268, 0.635, 21.039], [9.494, 3.122, 24.241], [9.316, 6.191, 18.859], [4.244, 5.707, 23.138], [7.745, 4.272, 24.669], [7.746, 7.08, 24.608], [4.245, 1.832, 24.615], [9.533, 7.42, 20.593], [2.493, 4.591, 22.85], [4.279, 8.484, 20.486], [2.474, 6.157, 18.817], [9.494, 4.586, 22.846], [5.994, 3.122, 24.241], [9.494, 8.371, 24.239], [7.812, 0.687, 20.965], [0.743, 7.08, 24.612], [4.245, 0.46, 23.142], [2.488, 7.117, 22.654], [4.256, 6.076, 21.067], [0.744, 1.831, 24.614], [2.583, 0.759, 18.984], [7.761, 4.816, 19.236], [0.813, 10.002, 19.321], [2.495, 1.869, 22.66], [4.125, 6.547, 16.018], [9.318, 2.12, 20.621], [2.493, 3.124, 24.243], [0.647, 0.945, 20.901], [0.776, 8.57, 20.826], [2.673, 2.136, 20.485], [5.995, 4.589, 22.85], [5.994, 7.115, 22.656], [7.703, 9.911, 19.244], [7.764, 5.921, 21.016], [9.639, 3.71, 19.412], [0.517, 3.773, 17.146], [7.745, 0.457, 23.141], [0.743, 5.709, 23.138], [1.64, 3.555, 19.742], [9.373, 1.108, 18.881], [7.744, 1.83, 24.61], [0.745, 0.459, 23.142], [9.638, 9.183, 15.206], [7.746, 5.706, 23.139], [9.497, 7.114, 22.656], [5.993, 8.372, 24.238], [2.495, 9.843, 22.851], [0.253, 4.659, 14.206], [7.582, 7.322, 15.716], [6.15, 8.66, 18.833], [8.186, 8.45, 13.64], [6.249, 6.071, 18.79], [2.543, 7.496, 17.02], [6.398, 1.318, 15.439], [8.379, 4.103, 12.203], [9.448, 1.381, 15.963], [7.835, 3.779, 17.435], [8.185, 9.891, 17.174], [2.336, 1.316, 15.779], [5.794, 7.403, 16.94], [4.862, 5.976, 13.124], [9.314, 7.622, 17.009], [9.529, 8.843, 19.066]]}, "structure_after_r2SCAN": {"cell_angstrom": [10.5, 10.5, 30.0], "elements": "Si O Si O O O O O O Si O O O O Si Si O Si O Si O O O O Si O Si Si O O Si O O Si Si Si O O O Si O Si O O O Si Si Si Si O O O O O O O O O O O Si Si O O Si O O Si O O O O Hf O O O O O O O O O O O Hf Hf Hf O Hf O O O O O Hf Hf O O Hf O Hf O O O Hf O O O O Hf Hf O O Hf O O O O Hf Hf O O Hf Hf O O Hf O O Hf O O O Hf Hf O O O Hf O Hf O Hf O Cs O O Gd O Gd Cs O O O O Cs Gd Cs Gd O", "tags": "1110101011001010111000011000011000001001101011011110011011100010000111001111212221121112122211122121222212112221222121112112111221111221122122221111111111111111", "positions_angstrom": [[5.279, 9.455, 11.607], [10.246, 0.84, 10.204], [2.459, 9.017, 11.522], [9.895, 1.526, 6.26], [6.136, 2.608, 12.297], [2.95, 8.216, 5.538], [3.885, 8.865, 12.311], [3.954, 6.67, 8.962], [8.453, 1.478, 11.985], [9.08, 0.212, 11.151], [7.539, 0.433, 5.491], [5.524, 9.154, 5.463], [1.528, 7.675, 11.796], [8.316, 4.594, 7.903], [9.572, 10.516, 16.212], [4.426, 3.384, 8.786], [3.579, 1.943, 12.584], [7.259, 4.35, 9.089], [1.807, 2.234, 10.668], [0.412, 2.685, 6.803], [1.203, 8.597, 7.449], [1.874, 0.763, 8.427], [1.94, 2.366, 6.386], [7.516, 5.569, 10.152], [8.402, 5.632, 11.527], [10.326, 4.081, 6.238], [7.068, 9.426, 5.933], [8.041, 10.284, 8.532], [0.317, 2.795, 8.432], [5.4, 8.53, 10.239], [1.972, 1.586, 12.187], [9.375, 7.399, 7.483], [2.1, 6.208, 7.032], [9.219, 7.242, 5.866], [4.06, 9.236, 6.192], [2.875, 1.327, 7.237], [1.082, 2.168, 13.321], [3.12, 4.274, 8.457], [8.546, 5.795, 5.541], [7.63, 2.791, 11.609], [6.359, 9.413, 12.765], [1.636, 7.568, 6.259], [7.806, 6.642, 12.577], [5.764, 4.244, 8.432], [7.483, 3.014, 10.008], [4.814, 1.979, 11.545], [8.265, 1.59, 6.368], [4.162, 8.268, 9.206], [0.63, 6.908, 10.644], [4.513, 3.006, 10.345], [7.857, 10.236, 10.117], [0.289, 7.352, 5.333], [3.415, 0.221, 6.193], [10.001, 5.949, 11.295], [2.842, 8.903, 9.936], [9.588, 9.929, 8.197], [0.494, 6.708, 16.691], [5.065, 0.474, 11.03], [9.456, 9.529, 12.108], [7.849, 1.303, 7.947], [10.303, 8.498, 8.246], [2.657, 5.803, 8.507], [1.541, 5.99, 9.673], [7.112, 9.356, 7.565], [8.732, 4.411, 6.359], [4.313, 8.902, 7.744], [8.168, 8.371, 5.331], [0.914, 1.646, 9.445], [1.873, 10.441, 11.953], [10.431, 8.062, 9.776], [4.19, 2.051, 7.883], [7.878, 3.098, 5.867], [4.208, 10.102, 18.846], [0.446, 10.235, 17.085], [0.648, 6.234, 20.666], [7.672, 8.691, 20.562], [0.691, 4.525, 24.454], [5.944, 0.938, 18.746], [4.192, 4.526, 24.454], [0.692, 9.774, 24.455], [9.444, 2.116, 22.445], [2.328, 8.994, 18.777], [4.341, 3.312, 19.915], [7.692, 9.773, 24.454], [9.388, 2.926, 17.324], [5.802, 2.16, 20.348], [5.912, 7.475, 20.308], [4.194, 9.774, 24.454], [2.516, 7.49, 20.318], [5.943, 10.091, 22.635], [5.941, 2.118, 22.445], [9.444, 10.091, 22.634], [7.4, 3.405, 20.216], [4.19, 9.469, 16.958], [0.721, 5.292, 18.568], [2.442, 8.624, 24.025], [4.189, 7.334, 24.392], [4.23, 0.873, 20.836], [9.443, 3.374, 24.027], [9.277, 6.403, 18.727], [4.193, 5.959, 22.924], [7.695, 4.524, 24.455], [7.695, 7.332, 24.395], [4.194, 2.084, 24.401], [9.5, 7.657, 20.414], [2.442, 4.843, 22.636], [4.239, 8.708, 20.304], [2.374, 6.438, 18.593], [9.444, 4.838, 22.632], [5.943, 3.374, 24.028], [9.444, 8.623, 24.026], [7.762, 0.922, 20.772], [0.693, 7.332, 24.399], [4.194, 0.712, 22.929], [2.437, 7.37, 22.441], [4.206, 6.316, 20.854], [0.694, 2.083, 24.4], [2.537, 0.998, 18.819], [7.724, 5.043, 19.067], [0.779, 10.232, 19.168], [2.444, 2.121, 22.446], [3.93, 6.795, 15.816], [9.266, 2.344, 20.421], [2.443, 3.376, 24.029], [0.594, 1.183, 20.707], [0.736, 8.805, 20.654], [2.635, 2.379, 20.293], [5.944, 4.841, 22.636], [5.944, 7.367, 22.443], [7.653, 10.135, 19.08], [7.706, 6.151, 20.827], [9.594, 3.933, 19.237], [0.472, 3.962, 16.998], [7.694, 0.709, 22.927], [0.692, 5.961, 22.925], [1.606, 3.795, 19.555], [9.315, 1.34, 18.695], [7.693, 2.082, 24.397], [0.694, 0.711, 22.928], [9.624, 9.346, 15.095], [7.695, 5.958, 22.925], [9.446, 7.366, 22.443], [5.943, 8.624, 24.024], [2.444, 10.095, 22.637], [0.286, 4.746, 14.098], [7.439, 7.533, 15.562], [6.098, 8.892, 18.668], [8.17, 8.529, 13.548], [6.224, 6.294, 18.616], [2.353, 7.849, 16.774], [6.232, 1.237, 15.328], [8.34, 4.124, 12.205], [9.402, 1.582, 15.825], [7.816, 4.054, 17.255], [8.171, 10.096, 17.028], [2.375, 1.817, 15.86], [5.64, 7.594, 16.776], [4.852, 5.97, 13.104], [9.166, 7.798, 16.89], [9.496, 9.084, 18.919]]}, "run_times": ["melt and quench of 2 cells with the learned potential PET-MAD, 64 runs (160 atoms): 2,176 to 5,678 s each on 4 vCPUs (AMD EPYC, Intel Xeon).", "r²SCAN relaxation in VASP, 126 runs (160 atoms): 1,190 to 7,216 s each on 16 vCPUs (AMD EPYC, Intel Xeon).", "HSE06 single point in VASP, 4 runs (160 atoms): 1,273 to 1,780 s each on 16 vCPUs (AMD EPYC, Intel Xeon)."]}